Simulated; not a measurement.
{"formula": "Fr2RbNiF6", "space_group": "I4/mmm", "property": "relaxed structure and formation energy", "method": {"name": "r²SCAN+U (U = 2.4 eV on Ni)", "program": "dft", "known_error": "On oxides and halides with a U in our tests, it missed measured formation enthalpies by 0.03 eV per atom and volumes by 1% on average."}, "notes": ["DFT took every step of the relaxation. No distortion of lower symmetry was looked for, except any that an order of spins or orbitals brings, so the crystal may be unstable against one.", "The values with spin–orbit coupling rest on a further run, with no atom moved and the spins started along c. All the others leave it out.", "The hull is built from a list of measured and predicted phases of these elements, in the same method. Most of those were relaxed by a learned potential and then loosely by DFT, which in a few left the potential's cell as it was.", "The energies of the metals with a U, and of O₂, F₂ and Cl₂, each have a shift that is fitted to measured formation enthalpies.", "In our tests on fluorides of Cr and Co, the method favoured the metal's higher valence by about 0.2 eV per metal atom, which bears on the energy above the hull.", "A label such as F1 counts that element's sites, in the structure's order.", "The formation energy is relative to bcc Fr (a calculated form, as the solid has never been made), bcc Rb, Ni's fitted energy and F₂'s fitted energy.", "Our list of phases has no other structure of this formula, so none was compared.", "Nearly all the compounds of Fr from which the hull is built are copies of like elements' compounds, so a missing competing phase is likelier than usual.", "Francium has no stable isotope, so this crystal is radioactive.", "In our tests on five chlorides and bromides, the gap in r²SCAN with a U was up to 1.5 eV too narrow. We have tested no fluoride, whose gap may be several eV too narrow.", "r²SCAN+U can choose the wrong magnetic order, or give one to a crystal that really has none."], "caution": "Some of these results are doubtful; see the notes after them.", "structure": {"cell": {"a": 6.411, "c": 9.431}, "sites": [["Fr", "4d", 0, 0.5, 0.25], ["Rb", "2a", 0, 0, 0], ["Ni", "2b", 0, 0, 0.5], ["F", "4e", 0, 0, 0.2862], ["F", "8h", 0.2986, 0.2986, 0]], "relaxed_in": "r²SCAN+U (U = 2.4 eV on Ni)", "before_relaxation": {"source": "a guess, made by putting other elements into another crystal's structure, with its cell estimated from like compounds, by learned potentials and a fit to DFT's volumes", "space_group": "I4/mmm", "cell": {"a": 6.472, "c": 9.402}, "sites": [["Fr", "4d", 0, 0.5, 0.25], ["Rb", "2a", 0, 0, 0], ["Ni", "2b", 0, 0, 0.5], ["F", "4e", 0, 0, 0.284], ["F", "8h", 0.2958, 0.2958, 0]]}}, "values": {"formation_energy_eV_per_atom": -2.615, "energy_above_hull_meV_per_atom": 0, "band_gap_eV": 1.18, "gap_is_direct": false, "least_direct_gap_eV": 1.24, "density_g_per_cm3": 6.03, "volume_Å3_per_atom": 19.38, "magnetic_order": "ferromagnetic", "kind_of_order_is_decided_in_this_method": false, "net_moment_μB_per_formula_unit": 1.0, "formation_energy_with_spin_orbit_eV_per_atom": -2.615, "band_gap_with_spin_orbit_eV": 1.18, "dimensions_of_bonding": 3, "is_polar": false, "nearest_neighbours_Å": {"Ni–F": 1.83, "Rb–F": 2.7, "Fr–F": 3.22}, "neighbours": {"Fr": "12 F (4 at 3.22 and 8 at 3.30 Å) [distorted FrF₁₂ cuboctahedron]", "Rb": "6 F (2 at 2.70 and 4 at 2.71 Å) [RbF₆ octahedron]", "Ni": "6 F (4 at 1.83 and 2 at 2.02 Å) [NiF₆ octahedron, uneven bonds]", "F1": "1 Ni at 2.02 Å, 1 Rb at 2.70 Å and 4 Fr at 3.22 Å", "F2": "1 Ni at 1.83 Å, 1 Rb at 2.71 Å and 4 Fr at 3.30 Å"}, "shortest_distances_of_other_pairs_Å": {"Fr–Rb": 3.98, "Fr–Ni": 3.98}, "lowest_mixture_of_other_formulas": [{"formula": "Fr2NiF5", "space_group": "P4/mmm", "share_of_atoms": 0.8, "formation_energy_eV_per_atom": -2.516, "structure_is_by_analogy": true}, {"formula": "RbF", "space_group": "Fm-3m", "share_of_atoms": 0.2, "formation_energy_eV_per_atom": -2.881, "structure_is_from": "the Materials Project"}], "energy_above_that_mixture_meV_per_atom": -26}, "notes_on_the_results": {"notes": ["The lowest orders that were compared lie within 1 meV per magnetic atom of each other, so in this method the crystal would order only below about 10 K, if at all, unless other pairs of spins couple more strongly.", "The relaxed crystal is itself among the listed phases, one built by analogy with a form of Cs₂RbNiF₆.", "The magnetic order is undecided, since the lowest states are too close to rank with confidence.", "Occupations of the d shells' natural orbitals, out of 1 for each spin, with U = 2.4 eV on Ni: Ni, majority 1.00 × 4, 0.45 and minority 1.00 × 3, 0.30, 0.21.", "The electrons with a U may settle in several states, and this is the lowest that a search found in this cell.", "The band gap is indirect, from the zone-boundary point k = (0.5, 0, 0.5) to the zone-boundary point k = (0.5, 0.5, 0). Both edges of the gap belong to the majority spin. The least direct gap within one spin lies at the zone-boundary point k = (0.5, 0.5, 0.5). Here k is in the reciprocal axes of the conventional cell."]}, "run_times": {"relaxation_and_ground_state": ["r²SCAN+U single point, 11 runs: from 7 s (10 atoms, 3×3×3 k-mesh, spin-polarised, light settings) to 86 s (20 atoms, 32 k-points, spin-polarised, light settings) on 4 vCPUs, summing to 6.1 min.", "r²SCAN+U single point (20 atoms, 108 k-points, spin-polarised): 29 s on 16 vCPUs (AMD EPYC).", "r²SCAN+U search for the lowest filling of the orbitals, 3 runs (10 atoms, 16 k-points, spin-polarised, light settings): 7 s to 2.1 min each on 4 vCPUs, summing to 4.3 min.", "r²SCAN+U relaxation, 3 runs (10 atoms, spin-polarised): from 15 s (200 k-points, 2 steps) to 46 s (5×5×5 k-mesh, 10 steps) on 16 vCPUs, summing to 94 s.", "r²SCAN+U single point with band energies, 2 runs (10 atoms, 6×6×6 k-mesh, spin-polarised): 13 s (bands at 59 k-points) and 16 s (bands at 40 k-points) on 16 vCPUs (AMD EPYC).", "r²SCAN+U single point with band energies, 2 runs (10 atoms, spin-polarised): 23 s (6×6×6 k-mesh, bands at 10 k-points) and 51 s (3×3×3 k-mesh, bands at 12 k-points) on 4 vCPUs.", "r²SCAN+U+SOC single point with band energies (10 atoms, 3×3×3 k-mesh, bands at 12 k-points): 56 s on 4 vCPUs (AMD EPYC).", "Together these used 91 vCPU-minutes."]}}